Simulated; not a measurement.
{"formula": "BaTiSe3", "space_group": "P6_3/mmc", "property": "electric field gradients and quadrupole couplings", "method": {"name": "r²SCAN+rVV10", "program": "dft", "known_error": "In our tests on 74 crystals, 83 quadrupole couplings of various elements lay typically 10% from the measured ones, and within 25% four times in five, though small ones can be far off."}, "notes": ["The gradients are for atoms at rest. Vzz is the tensor's principal value of largest size. A coupling is the size of eQVzz/h, for the isotope's tabulated quadrupole moment Q (Stone, IAEA, INDC(NDS)-0833, 2021)."], "caution": "Some of these results are doubtful; see the notes after them.", "values": {"sites": {"Ba": {"Vzz_1e21_V_per_m2": 4.56, "asymmetry": 0.0, "isotope": "137Ba", "quadrupole_coupling_size_MHz": 26.0, "highest_NQR_line_MHz": 13.0}, "Ti": {"Vzz_1e21_V_per_m2": -2.45, "asymmetry": 0.0, "Vzz_axis": "along c", "isotope": "49Ti", "quadrupole_coupling_size_MHz": 14.6, "highest_NQR_line_MHz": 3.14}, "Se": {"Vzz_1e21_V_per_m2": -6.29, "asymmetry": 0.01}}}, "structure": {"cell": {"a": 7.027, "c": 6.007}, "sites": [["Ba", "2c", "1/3", "2/3", 0.25], ["Ti", "2a", 0, 0, 0], ["Se", "6h", 0.8306, 0.6612, 0.25]], "relaxed_in": "r²SCAN+rVV10", "starting_structure": "a calculated one from the Materials Project"}, "ground_state": {"method": "r²SCAN+rVV10", "program": "dft", "energy_above_hull_meV_per_atom": 5, "magnetic_order": "none"}, "notes_on_the_results": {"notes": ["At Ba and Se, a coarser mesh of k-points may change the gradient by up to a quarter, or by 0.04 × 10²¹ V/m² where it is small."]}, "run_times": {"this_property": ["r²SCAN+rVV10 single point with electric field gradients, 2 runs (10 atoms): 7 s (891 k-points) and 24 s (2,016 k-points) on 16 vCPUs (AMD EPYC)."]}}